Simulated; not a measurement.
{"formula": "Fe2Rh9Zn", "space_group": "P4/mmm", "property": "Bader charges", "method": {"name": "r²SCAN, with Bader's analysis of the density", "program": "our DFT code", "known_error": "In our tests on over 100 crystals, our DFT code's and VASP's mean charges of an element differed by 0.01 e in the median, and by about 0.3 e at most, in perchlorates, where our DFT code's match a calculation with all the electrons."}, "notes": ["A Bader charge is not an oxidation state: in a salt it's usually smaller, and in an alloy it also counts how the atoms share the space.", "Our own script averages the atoms' charges, and gives any maximum of the density on a bond between two like atoms of a non-metal or metalloid to those atoms.", "Electrons between the atoms, as in an electride, count as an atom's unless the density has a maximum there.", "The remaining notes are on the crystal's structure and ground state.", "r²SCAN puts the magnetic metals Cr, Fe and Co too low in energy beside many of their compounds, so one that has been made can seem unstable, most of all where that element is among its competing phases.", "r²SCAN can give a metal moments that are too large, or that the real one lacks, and can choose the wrong order."], "values": {"mean_charges_e": {"Fe": 0.79, "Rh": -0.24, "Zn": 0.53}, "mean_basin_volumes_Å3": {"Fe": 9.8, "Rh": 14.7, "Zn": 10.3}}, "structure": {"cell": {"a": 3.781, "c": 11.356}, "sites": [["Fe", "2g", 0, 0, 0.3317], ["Rh", "1c", 0.5, 0.5, 0], ["Rh", "2e", 0, 0.5, 0.5], ["Rh", "2h", 0.5, 0.5, 0.3355], ["Rh", "4i", 0, 0.5, 0.1694], ["Zn", "1a", 0, 0, 0]], "relaxed_in": "r²SCAN", "starting_structure": "a calculated one from the Alexandria database"}, "ground_state": {"method": "r²SCAN", "program": "our DFT code", "energy_above_hull_meV_per_atom": 61, "magnetic_order": "antiferromagnetic"}, "run_times": {"this_property": ["Our DFT code, r²SCAN single point with Bader charges (12 atoms, 486 k-points, spin-polarised): 83 s on 16 vCPUs (Intel Xeon)."]}}